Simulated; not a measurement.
{"formula": "KSnS4", "space_group": "P2_1/c", "property": "orbital make-up of the electronic states", "method": {"name": "r²SCAN+rVV10, with Löwdin's projections of the states", "program": "our DFT code", "known_error": "In our tests on 61 crystals, our DFT code and VASP agreed within 0.05 eV on a centre and 1 point on a share nine times in ten, but another choice of orbitals often changes a share by 10 to 60% of itself, and typically moves a centre by 0.1 eV, or by 0.3 for an early metal's d and 0.7 for a metal's p."}, "notes": ["Our DFT code projects the states on free atoms' orbitals, made orthogonal by Löwdin's method, and our own script averages over energy, so counts and shares are approximate.", "A shell's centre is the mean energy of the middle 80% of its filled states, over all its element's atoms, and its marks are the means around their 10% and 90% points. Its count includes its share of the bonds, so a formally empty shell has one too.", "Energies are from the valence-band top, and states are counted down to −17 eV. A shell may have gaps between its marks, so its centre is a mean and needn't be a level. Weight in a distant band can pull a mark far out, and the centre too.", "The shares of the highest filled and the lowest empty state are means over any states that are degenerate with them. Those within 0.3 eV can differ, since a flatter band nearby can outweigh that state.", "The rest of the states lies in shells that aren't named, such as most elements' outer s, or in no orbital, as between the atoms. Most metals' empty p shells aren't projected on, so their neighbours' counts and shares take in part of that weight.", "These states are calculated without spin–orbit coupling, which would split Sn 5p.", "The remaining notes are on the crystal's structure and ground state.", "The gap in r²SCAN+rVV10 is typically 20 to 30% too narrow, by our tests."], "structure": {"cell": {"a": 9.532, "b": 10.031, "c": 14.329, "beta": 110.94}, "sites": [["K", "4e", 0.1269, 0.2274, 0.094], ["K", "4e", 0.3529, 0.6365, 0.203], ["Sn", "4e", 0.3088, 0.5001, 0.9045], ["Sn", "4e", 0.4861, 0.6729, 0.5162], ["S", "4e", 0.0024, 0.6434, 0.6935], ["S", "4e", 0.0388, 0.6563, 0.2307], ["S", "4e", 0.0427, 0.0573, 0.4028], ["S", "4e", 0.2108, 0.5671, 0.7171], ["S", "4e", 0.2415, 0.7249, 0.9649], ["S", "4e", 0.3456, 0.2287, 0.332], ["S", "4e", 0.4175, 0.0405, 0.0873], ["S", "4e", 0.4344, 0.1013, 0.5784]], "relaxed_in": "r²SCAN+rVV10", "starting_structure": "a calculated one from the Materials Project"}, "values": {"filled_shells": {"K 3p": {"electrons_per_atom": 6.0, "centre_eV": -13.41, "lower_mark_eV": -13.6, "upper_mark_eV": -13.1}, "Sn 5s": {"electrons_per_atom": 1.2, "centre_eV": -8.11, "lower_mark_eV": -13.7, "upper_mark_eV": -5.0}, "Sn 5p": {"electrons_per_atom": 2.0, "centre_eV": null, "lower_mark_eV": null, "upper_mark_eV": -2.2}, "S 3p": {"electrons_per_atom": 4.5, "centre_eV": -2.8, "lower_mark_eV": -6.7, "upper_mark_eV": -0.9}}, "shares_within_0.3_eV_of_the_valence_band_top_percent": {"S 3p": 95, "Sn 5p": 1, "Sn 5s": 1, "the rest": 3}, "shares_within_0.3_eV_of_the_conduction_band_bottom_percent": {"S 3p": 55, "Sn 5s": 31, "Sn 5p": 2, "the rest": 12}, "shares_of_the_highest_filled_state_percent": {"S 3p": 97, "Sn 5p": 1, "the rest": 2}, "shares_of_the_lowest_empty_state_percent": {"S 3p": 54, "Sn 5s": 31, "Sn 5p": 1, "the rest": 14}}, "ground_state": {"method": "r²SCAN+rVV10", "program": "our DFT code", "energy_above_hull_meV_per_atom": 0, "magnetic_order": "none"}, "notes_on_the_results": {"notes": ["Part of Sn 5p lies far down, among the s bands, which pull its lower mark down to −12.9 eV, and can pull its centre too, which comes out at −5.99 eV, so neither is given as a value.", "The highest energy at which K 3p holds most of the states is −13.03 eV, with no empty range between that and the next filled states."]}, "run_times": {"this_property": ["Our DFT code, r²SCAN+rVV10 single point with density of states (48 atoms, 3×3×3 k-mesh, 180-point k-mesh for the density of states): 5.7 min on 16 vCPUs (Intel Xeon)."]}}